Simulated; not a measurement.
{"formula": "Ge2TeSe", "space_group": "R3m", "property": "point defect", "of": {"defect": "Se vacancy"}, "method": {"name": "DD-RSH-CAM supercell at one k-point, with the atoms held where r²SCAN+rVV10 left them after a search in PBEsol, and corrected for its size", "program": "VASP 6.6.1, with our DFT code for the band gap and the permittivities, and pydefect 0.10.1 for the correction", "known_error": "Seven anion vacancies' levels were 0.2 eV from measured ones on average."}, "notes": ["Charges from +2 to −4 were calculated, in a supercell of 48 atoms whose images lie 11.4 Å apart. There, at one mean-value k-point, away from Γ, VASP relaxed 24 defect structures with PBEsol, and then, with r²SCAN+rVV10, the best at each charge that the defect held. A relaxation stops, often at its first step in the second functional, once it is predicted to gain under 4 meV more in the first or 8 meV in the second, and that gain is counted. One that runs out of steps may have up to 50 meV left. The size correction (after Kumagai and Oba) uses a static permittivity of 16 to 26 by axis.", "VASP then ran DD-RSH-CAM on seven of the defect's structures and on the perfect cell, with the atoms held. Those are the states that were stable in r²SCAN or might become so, and the hybrid hasn't tested any other charge. The valence-band top is the perfect cell's highest level, moved by r²SCAN's step from its k-point to the true top, and the gap of 0.4 eV is DD-RSH-CAM's by our DFT code. These values leave out spin–orbit coupling, which narrows the ground state's gap by 0.14 eV. DD-RSH-CAM's share of exact exchange falls from 100% at short range to 6% at long range, which is the inverse of the crystal's electronic permittivity, and is half way between at 0.4 Å.", "The remaining notes are on the crystal's structure and ground state.", "With spin–orbit coupling a gap in r²SCAN+rVV10 is usually too narrow, so it needn't be nearer the real one than the gap without."], "caution": "Some of these results are doubtful; see the notes after them.", "structure": {"cell": {"a": 3.941, "c": 23.933}, "sites": [["Ge", "3a", 0, 0, 0], ["Ge", "3a", 0, 0, 0.17], ["Te", "3a", 0, 0, 0.5681], ["Se", "3a", 0, 0, 0.3864]], "relaxed_in": "r²SCAN+rVV10", "starting_structure": "a calculated one from the Alexandria database"}, "values": {"host_band_gap_eV": 0.36}, "ground_state": {"method": "r²SCAN+rVV10", "program": "our DFT code", "energy_above_hull_meV_per_atom": 85, "magnetic_order": "none"}, "notes_on_the_results": {"notes": ["The study in r²SCAN has these doubts. A charge more negative than −2 would be unusual for this defect, and isn't counted. Whether a charge more negative than −2 is stable isn't known, since that turns on an energy that this method can't give. The hybrid ran only on its structures, so a level beside a charge of −3 isn't settled here either.", "A carrier is widely spread in the hybrid. In so small a cell its exchange with itself and the size correction then make its level too deep, so that isn't settled. In our tests such acceptors came out 0.15 to 0.35 eV deeper than measured.", "A charge of −3 isn't counted, since its last carriers may belong to the host, and stay near the defect only in so small a cell. But it may be a real state of the defect.", "As the Fermi level rises through the gap, the defect's charge seems to go from +2 to −1, then −2, then −3. (+2/−1) isn't settled, and came out 0.09 eV above the valence-band top and 0.28 eV below the conduction-band bottom. It takes more than one electron at once, but there the charge +1 lies 0.09 eV higher and 0 lies 0.03 eV higher, so near that a negative U isn't shown. (−1/−2) isn't settled, and came out 0.11 eV above the valence-band top and 0.25 eV below the conduction-band bottom. (−2/−3) isn't settled, and came out 0.31 eV above the valence-band top and 0.05 eV below the conduction-band bottom.", "Counting from the valence-band top, the study from r²SCAN+rVV10's energies, in HSE06's gap of 0.5 eV, has (0/−1) shallow, about 0.011 eV from the valence-band top by a hydrogen-like model; (−1/−2) shallow, about 0.044 eV from the valence-band top by a hydrogen-like model; (−2/−3) at 0.08 eV; (−3/−4) at 0.38 eV. That puts (−2/−3) 0.37 eV and (−3/−4) 0.07 eV below HSE06's conduction-band bottom. Not all of that study's levels are settled.", "At a charge of +2, its 3 nearest Ge (at first 2.61 Å away) move about 0.15 Å outwards. At a charge of −1, with one unpaired electron, one Ge atom nearby moves 3.1 Å, into the empty site, and then has 3 Ge at 2.59 to 2.88 Å. At a charge of −2, one Ge atom nearby moves 3.2 Å, into the empty site, and then has 5 Ge at 2.62 to 3.11 Å. At a charge of −3, with one unpaired electron and 44% of the atoms' spin on two Ge and one Te, one Ge atom nearby moves 3.2 Å, into the empty site, and then has 5 Ge at 2.58 to 3.03 Å.", "At a charge of −1 a carrier has a wide orbital, which in so small a cell gains up to 0.11 eV too much by exchange with itself, so it may be bound that much less.", "At a charge of −4 at least one starting structure didn't settle, or rearranged the whole cell, and is left out. That near the valence-band top, and at so high a charge, (+2/−1) may not lie in the gap at all, given the error of the correction for the cell's size. That near the conduction-band bottom, and at so high a charge, (−1/−2) and (−2/−3) may not lie in the gap at all, given the error of the correction for the cell's size. At a charge of −3 the defect has more electrons than its kind usually holds. The extra electrons may be trapped on the host's atoms beside it, and no run shows whether they would be lower if trapped far away.", "At a charge of −1, −2 and −3 it has in effect become Ge on Se's site beside a vacancy of Ge. No barrier to that change was calculated, so a plain vacancy may persist, with other levels. Only the nearest neighbours are listed, so longer bonds may be left out.", "In r²SCAN another spin lay about as low at a charge of −2. The hybrid wasn't run with that spin, so such a charge may be more stable than it seems here.", "The remaining notes are on the crystal's structure and ground state.", "Another structure of this formula, one from the Materials Project in space group R-3m, whose strongest bonds, judged by their lengths, form a three-dimensional network, lies 11 meV per atom below the crystal.", "In r²SCAN+rVV10, a gap as narrow as this crystal's is often half the real one, or less."]}, "run_times": {"this_property": ["Our DFT code, r²SCAN DFPT permittivity and Born charges with their ground state (4 atoms, 256 k-points, 864-point k-mesh for the density and further k-points of its own for the field's response): 77 s on 4 vCPUs (AMD EPYC).", "Our DFT code, RPA@r²SCAN dielectric matrix at one q-point with its ground state (4 atoms, 4 k-points, 963 empty bands, 150 eV screening cutoff): 7 s on 16 vCPUs (AMD EPYC).", "Our DFT code, DD-RSH-CAM single point (4 atoms, 196 k-points): 42 s on 16 vCPUs (AMD EPYC).", "Our DFT code, DD-RSH-CAM's screened stand-in single point with band energies (4 atoms, 196 k-points, bands at 6 k-points): 98 s on 16 vCPUs (AMD EPYC).", "Our DFT code, r²SCAN single point, 2 runs (4 atoms): 5 s (100 k-points) and 7 s (432 k-points) on 4 vCPUs (AMD EPYC).", "Our DFT code, r²SCAN single point with band energies, 6 runs (4 atoms, 256 k-points): from 6 s (bands at 23 k-points) to 10 s (bands at 152 k-points) on 4 vCPUs (AMD EPYC), summing to 45 s.", "Our DFT code, HSE06 single point with band energies (4 atoms, 196 k-points, bands at 6 k-points): 80 s on 16 vCPUs (AMD EPYC).", "Our DFT code, r²SCAN DFPT Γ-point phonons, permittivity and Born charges with their ground state (4 atoms, 256 k-points, 864-point k-mesh for the density and further k-points of its own for the field's response): 37 s on 16 vCPUs (AMD EPYC).", "pydefect, finite-size charge corrections, 32 runs: 2 to 5 s each on 4 vCPUs (AMD EPYC), summing to 90 s.", "Its runs, timed or not, include those on the perfect crystal, and the semilocal search for the defect's structures."]}}